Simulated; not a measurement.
{"formula": "Sr2LaWO6", "space_group": "C2/m", "property": "refractive index and optical absorption", "method": {"name": "r²SCAN+U by independent particles, moved to HSE06's gap, without excitons, local fields, phonons or spin–orbit coupling", "program": "dft", "known_error": "We have no test on magnets, and in our tests on 54 other crystals with direct gaps over 1.2 eV, it missed the refractive index measured below the gap by 3% on average."}, "notes": ["In a magnet one shift for all transitions is crude, and those within an ion's own shell, which colour many such crystals, are missing. If p, d or f levels of W form a band edge, spin–orbit coupling mixes them, which can brighten a weak or forbidden transition, though not one that parity forbids, and can shrink the spread between polarisations. r²SCAN+U misplaces the f levels of La, so the transitions from or to them are unreliable.", "Spin–orbit coupling, which is left out, may change the gap and this spectrum.", "The onsets share the error of HSE06's gap. In our one test on a magnet of a 4d or 5d metal HSE06's gap was about 2 eV wider than the measured one, and in 44 magnetic insulators of 3d metals it missed by 0.7 eV on average.", "The remaining notes are on the crystal's structure and ground state.", "The gap in r²SCAN+U may be too narrow, but a U on Mo or W can also open a gap in a crystal that is really a metal.", "The magnetic orders were compared without spin–orbit coupling, which is strong on W, and can change which is lowest.", "r²SCAN+U can choose the wrong magnetic order, or give one to a crystal that really has none.", "A U can give moments to a compound with one d electron that really has none, as it does the metal SrVO₃, and VO₂, whose ions really pair."], "caution": "Some of these results are doubtful; see the notes after them.", "values": {"refractive_index_at_long_wavelengths": 2.13, "electronic_permittivity": 4.52, "refractive_index_at_589_nm": 2.22, "refractive_index_at_589_nm_by_polarisation": {"at 9° from a": 2.16, "at 13° from b": 2.23, "at 30° from c": 2.26}, "birefringence_at_long_wavelengths": 0.06, "birefringence_at_589_nm": 0.097, "abbe_number": null, "onset_of_direct_absorption_at_1_per_μm_eV": 2.66, "onset_above_band_gap_eV": 1.33, "onset_of_direct_absorption_at_10_per_μm_eV": 2.76, "direct_absorption_at_589_nm_per_μm": 0.36, "efficiency_of_an_ideal_solar_cell_0.5_μm_thick_by_direct_absorption_percent": 9.0}, "structure": {"cell": {"a": 10.15, "b": 6.001, "c": 6.016, "beta": 124.55}, "sites": [["Sr", "4i", 0.2452, 0, 0.7204], ["La", "2a", 0, 0, 0], ["W", "2d", 0, 0.5, 0.5], ["O", "4i", 0.2845, 0, 0.1788], ["O", "8j", 0.0619, 0.2648, 0.3347]], "relaxed_in": "r²SCAN+U (U = 3 eV on W)", "starting_structure": "a calculated one from the Alexandria database"}, "ground_state": {"method": "r²SCAN+U", "program": "dft", "energy_above_hull_meV_per_atom": 79, "magnetic_order": "antiferromagnetic"}, "notes_on_the_results": {"notes": ["Every transition is moved down by 0.11 eV, which makes the least direct gap 1.44 eV, as in HSE06. The band gap in HSE06 is 1.33 eV, and without phonons nothing is absorbed between the two.", "The transition across r²SCAN+U's least direct gap is forbidden or nearly so: its Kane energy 2|p|²/m is under 0.01 eV. The first transition at that point whose mean Kane energy is 1 eV or more lies 2.73 eV higher.", "Direct absorption that is under 1 per μm, but can still matter in a thick piece, begins at the least direct gap of 1.44 eV.", "Some polarisation reaches 1 per μm at 2.38 eV, but from 2.98 to 3.47 eV none does, and only at 3.74 eV do they all. The first polarisation lies at 46° from c and the last nearly perpendicular to the bc plane, 81° apart. In between, the strongest absorption falls back to 0.00 per μm, at 3.10 eV.", "Up to 8 eV, the mean ε₂, smoothed by 0.1 eV, has peaks of 1.1 at 2.8 eV, 3.8 at 5.2 eV and 4.3 at 6.7 eV.", "Light of 589 nm lies above the direct gap, so the index there is the real part of a complex one, which we haven't tested and which can change fast with the wavelength. The mean index rises by 0.1104 from 656 to 486 nm, for an Abbe number of 11.0, which doesn't count, since the crystal absorbs at or near those wavelengths.", "Sunlight (AM1.5G) offers 35.2 mA/cm² above the band gap of 1.33 eV, of which a film 500 nm thick on a mirror, with no reflection at its front, absorbs 9.8 by direct transitions. With only the radiative loss of a perfect absorber with that gap, a film's efficiency would be 9.0%.", "A weaker band lies below the main absorption, and the onset at 1 per μm may be either's.", "HSE06 can hold up moments and open a false gap in a compound of a 4d or 5d metal that is really a metal, as many ruthenates and molybdates are.", "The remaining notes are on the crystal's structure and ground state.", "The lowest calculated mixture of competing phases rests on the fitted energy of W, with which that metal's compounds are usually off by 0.1 eV for each of its atoms, and seldom by over 0.3. Alloys and other metal-rich compounds of W are left out in r²SCAN+U, and one of them might lower the mixture."]}, "run_times": {"this_property": ["HSE06 single point with band energies, 2 runs (20 atoms, 24 k-points, bands at 5 k-points, spin-polarised): 45 to 46 s each on 16 vCPUs (AMD EPYC).", "PBEsol+U single point, 2 runs (20 atoms, 8 k-points, spin-polarised): 10 to 11 s each on 4 vCPUs (AMD EPYC).", "PBEsol+U search for the lowest filling of the orbitals (20 atoms, 8 k-points, spin-polarised, light settings): 67 s on 4 vCPUs (AMD EPYC).", "r²SCAN+U single point with independent-particle optics (20 atoms, 126 k-points, 199 bands, k·p interpolation between the k-points, spin-polarised): 1.7 min on 16 vCPUs (AMD EPYC).", "r²SCAN+U single point with independent-particle optics (20 atoms, 126 k-points, 1 k-point for the optics, 84 empty bands, spin-polarised): 85 s on 16 vCPUs (AMD EPYC).", "Together these used 80 vCPU-minutes."]}}